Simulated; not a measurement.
{"material": "amorphous SiO₂/largely crystalline HfO₂ with an oxide layer of 50% Ba and 50% La, at 3.6×10¹⁴ cations/cm²", "family": "thinner and thicker dipole layers between amorphous silica and largely crystalline hafnia", "design": {"dopant": "La", "codopant": "Ba", "share": 50, "cations": 4}, "added_cations_1e14_per_cm2": {"Ba": 1.81, "La": 1.81}, "method": "Learned potentials made this structure. NEP89 quenched the two films, and PET-MAD relaxed them, and then, with every mass set to 25 u, melted the middle of the stack at 5000 K, held it at 3200 K for 4.5 ps, cooled it to 1400 K in 9 ps and then to 100 K, and relaxed it. r²SCAN at 500 eV (PAW, Γ point, dipole correction) then relaxed it for up to 12 steps, towards 0.12 eV/Å. Atoms tagged 0 stayed where the potentials put them, and those tagged 2 moved as one body. The undoped stacks' and crystalline oxides' values were calculated beforehand in the DFT code, with the same PAW files. A threshold shift is the vacuum step of a blank, which is the same stack with a layer of HfO₂, less this stack's. The blank's layer has as many cations as this one. What HSE06 adds to the blank is taken from a blank with eight. No cell was tested for whether bonds still join the silica to the hafnia.", "check_against_measurements": "At this dose the method failed its check. With La, Al and Y, mean shifts from the blank were 0.165 V off, where predicting no shift gives 0.166, though the three came out in the measured order. From the stack with no layer, which wasn't the check's zero, they were 0.05 V off. The measured values were interpolated or scaled from other doses, and the other elements and quantities are unchecked at this one. No measured shift was compared for Ba. Measured with La alone, in other stacks: −55 mV for each 10¹⁴/cm² (Suarez-Segovia et al., IEEE Electron Device Letters), and −0.35 V from a cap of unknown dose (Sato et al., VLSI Symposium 2008).", "limits": "There is no silicon channel, gate metal or fixed charge, and the layer was put at the interface by hand. The potentials have no explicit long-range electrostatics. PET-MAD's energies favour large dipoles more than r²SCAN's do, so it probably exaggerates differences between layers. The slab's free faces can set its gap. The melt's height is fixed by an assumed volume for each oxide, which the added thickness mostly repeats.", "note": "This is one small glass. Its step scatters from glass to glass by 0.6 to 1.2 V, depending on the layer, so only the mean of many is a prediction. A state's shares are as the DFT code divides it among the atoms, and another division would give other shares.", "zero_of_the_shifts": "The blank only adds HfO₂ to HfO₂, which should shift nothing, yet its vacuum step lies 0.21 ± 0.05 V from that of the stack with no layer, for an unknown cause. So the zero of these shifts is unsure by about that much, and those from the blank were mostly more negative than the measured ones.", "threshold_shift_of_all_cells_V": {"mean": -0.642, "standard_error": 0.069, "cells": 128, "mean_from_the_stack_with_no_layer": -0.429}, "r2SCAN": {"vacuum_step_hafnia_less_silica_eV": 0.195, "slab_gap_eV": 3.855, "highest_filled_state_shares": {"O": 0.95, "Si": 0.0, "Hf": 0.05, "Ba": 0.0, "La": 0.0}, "lowest_empty_state_shares": {"O": 0.63, "Si": 0.15, "Hf": 0.04, "Ba": 0.06, "La": 0.12}, "threshold_shift_V": -1.737, "largest_force_left_eV_per_angstrom": 0.061, "dopants": {"Ba": {"effective_coordination_number": 4.87, "oxygen_bond_angstrom": 2.724, "share_of_its_oxygens_on_Si": 0.91, "share_of_its_oxygens_on_Hf": 0.18}, "La": {"effective_coordination_number": 5.97, "oxygen_bond_angstrom": 2.474, "share_of_its_oxygens_on_Si": 0.55, "share_of_its_oxygens_on_Hf": 0.73}}, "Si_O_Si_bridges": 41, "oxygens_on_one_Si": 14, "O_O_bonds": 0}, "structure_from_the_learned_potentials": {"cell_angstrom": [10.5, 10.5, 28.0], "elements": "O Si Si Si O O O Si O O O O O O O Si O O Si Si O O Si O O Si O O Si O Si O Si O Si O O O Si O O O O O Si Si O O O Si O O O O Si O O Si O O O O O Si O Si O Si Si Si O O O O O Hf O Hf O O Hf Hf Hf Hf Hf O O O Hf O O O O Hf O Hf O O O O O O O O O O O O O Hf O Hf Hf O Hf Hf O O O O Hf Hf O O O Hf O O Hf O Hf Hf Hf O O O Hf O O O O Hf O O Ba O O O O O La La Ba", "tags": "111010100110101011000100100011101000011111101111011010101000010100111010111121111111212121222221221212221222122122211111211122211122221122122121111111111", "positions_angstrom": [[10.473, 8.204, 13.185], [6.397, 10.187, 10.037], [2.908, 5.85, 13.462], [6.634, 8.382, 7.425], [2.5, 9.691, 13.8], [3.826, 2.789, 8.74], [7.485, 0.676, 10.566], [9.465, 2.589, 8.192], [0.504, 2.255, 7.728], [5.071, 2.775, 15.033], [0.538, 8.492, 10.53], [0.215, 10.23, 7.686], [5.903, 9.236, 11.361], [9.564, 5.928, 6.005], [4.994, 0.503, 9.651], [0.152, 10.073, 6.05], [1.545, 3.649, 10.356], [6.912, 0.202, 16.272], [8.408, 1.641, 5.756], [4.251, 2.934, 7.2], [5.741, 6.997, 7.426], [0.366, 2.043, 12.208], [5.97, 5.375, 7.347], [7.142, 5.053, 6.284], [5.609, 3.067, 10.592], [5.689, 0.572, 6.018], [8.088, 7.968, 6.881], [10.138, 7.206, 8.315], [0.596, 2.345, 10.676], [1.67, 6.197, 9.602], [5.503, 4.633, 10.146], [8.391, 1.663, 7.39], [4.432, 1.992, 10.109], [6.766, 9.087, 8.867], [2.854, 0.858, 6.063], [1.548, 0.157, 5.391], [4.211, 0.313, 5.348], [1.284, 1.002, 9.91], [0.296, 7.03, 9.745], [3.518, 4.4, 13.953], [6.129, 5.613, 11.262], [8.489, 8.757, 11.551], [3.911, 5.042, 10.13], [4.683, 4.481, 6.9], [9.913, 8.012, 11.735], [5.819, 6.165, 12.754], [4.891, 5.354, 16.006], [9.644, 2.528, 9.84], [3.076, 2.492, 6.138], [6.982, 9.417, 15.237], [2.128, 5.558, 12.074], [6.43, 4.784, 8.783], [9.817, 6.524, 10.967], [9.149, 4.119, 7.796], [4.982, 4.342, 14.798], [2.651, 0.53, 7.674], [4.27, 6.696, 13.003], [9.586, 7.378, 6.782], [9.504, 0.503, 5.357], [8.792, 3.213, 5.357], [6.974, 1.133, 5.167], [3.535, 1.689, 11.423], [6.045, 9.573, 6.512], [10.478, 2.603, 15.522], [5.433, 1.809, 7.054], [8.686, 4.574, 6.302], [7.311, 9.927, 13.633], [7.119, 8.855, 12.402], [2.334, 5.042, 10.541], [1.196, 0.878, 8.307], [5.557, 8.676, 15.036], [10.424, 8.464, 5.885], [7.134, 5.61, 17.84], [4.256, 0.5, 15.31], [1.649, 2.512, 19.189], [8.497, 7.054, 17.112], [10.196, 1.247, 21.018], [5.094, 1.51, 16.857], [4.888, 7.918, 19.231], [8.686, 7.853, 19.008], [3.635, 9.135, 15.352], [8.501, 1.516, 17.418], [0.909, 5.675, 16.177], [6.526, 9.398, 18.759], [6.696, 5.026, 22.406], [4.988, 2.562, 19.033], [4.948, 8.978, 22.771], [8.13, 0.017, 18.722], [4.948, 7.61, 21.3], [2.066, 5.017, 17.579], [3.192, 3.776, 20.821], [6.696, 6.494, 21.012], [10.2, 3.775, 20.824], [10.196, 5.024, 22.409], [3.194, 1.246, 21.015], [10.397, 9.057, 18.702], [4.943, 3.729, 22.771], [1.449, 8.975, 22.772], [4.783, 5.072, 18.831], [10.195, 6.494, 21.016], [6.612, 8.034, 17.333], [1.448, 3.728, 22.783], [1.445, 0.917, 22.833], [8.446, 0.921, 22.832], [0.709, 3.96, 15.028], [8.443, 6.173, 22.83], [6.703, 3.773, 20.823], [4.947, 0.919, 22.825], [3.199, 2.307, 17.121], [4.947, 2.36, 21.3], [6.704, 9.023, 20.817], [1.438, 1.234, 17.611], [1.446, 7.609, 21.298], [1.445, 6.171, 22.83], [8.447, 7.612, 21.298], [3.164, 3.746, 18.675], [10.348, 2.583, 17.178], [3.632, 7.779, 16.986], [9.037, 2.001, 15.119], [1.494, 7.832, 19.157], [10.196, 10.272, 22.404], [3.089, 8.998, 18.622], [4.845, 10.378, 18.191], [6.768, 2.648, 17.094], [3.198, 6.495, 21.016], [6.699, 10.275, 22.402], [10.198, 9.024, 20.816], [10.156, 0.038, 17.236], [6.644, 3.864, 18.739], [8.322, 8.512, 15.556], [1.446, 2.362, 21.307], [8.448, 2.364, 21.305], [3.195, 10.271, 22.402], [8.451, 3.729, 22.782], [9.477, 5.504, 16.407], [2.32, 9.893, 16.778], [3.195, 5.024, 22.407], [6.7, 1.246, 21.013], [8.279, 2.663, 19.105], [4.948, 6.171, 22.833], [8.45, 8.978, 22.774], [5.184, 6.561, 17.585], [3.196, 9.023, 20.815], [2.067, 6.56, 14.633], [2.934, 9.523, 11.262], [1.524, 10.364, 19.08], [0.029, 7.802, 16.927], [1.112, 1.396, 15.306], [6.824, 7.381, 13.008], [6.101, 4.896, 13.727], [2.932, 1.865, 13.887], [0.174, 9.46, 15.099], [8.152, 2.066, 12.49]]}, "structure_after_r2SCAN": {"cell_angstrom": [10.5, 10.5, 28.0], "elements": "O Si Si Si O O O Si O O O O O O O Si O O Si Si O O Si O O Si O O Si O Si O Si O Si O O O Si O O O O O Si Si O O O Si O O O O Si O O Si O O O O O Si O Si O Si Si Si O O O O O Hf O Hf O O Hf Hf Hf Hf Hf O O O Hf O O O O Hf O Hf O O O O O O O O O O O O O Hf O Hf Hf O Hf Hf O O O O Hf Hf O O O Hf O O Hf O Hf Hf Hf O O O Hf O O O O Hf O O Ba O O O O O La La Ba", "tags": "111010100110101011000100100011101000011111101111011010101000010100111010111121111111212121222221221212221222122122211111211122211122221122122121111111111", "positions_angstrom": [[10.633, 8.12, 13.075], [6.496, 10.258, 9.988], [3.143, 5.915, 13.306], [6.634, 8.382, 7.425], [2.712, 9.676, 13.621], [3.826, 2.789, 8.74], [7.594, 0.759, 10.45], [9.465, 2.589, 8.192], [0.504, 2.255, 7.728], [5.374, 2.784, 14.745], [0.73, 8.38, 10.442], [0.215, 10.23, 7.686], [6.071, 9.323, 11.331], [9.564, 5.928, 6.005], [5.08, 0.536, 9.593], [0.152, 10.073, 6.05], [1.618, 3.606, 10.436], [7.182, 0.204, 16.075], [8.408, 1.641, 5.756], [4.251, 2.934, 7.2], [5.741, 6.997, 7.426], [0.325, 2.017, 12.198], [5.97, 5.375, 7.347], [7.142, 5.053, 6.284], [5.632, 3.08, 10.597], [5.689, 0.572, 6.018], [8.088, 7.968, 6.881], [10.138, 7.206, 8.315], [0.603, 2.33, 10.686], [1.679, 6.032, 9.437], [5.54, 4.642, 10.142], [8.391, 1.663, 7.39], [4.482, 1.994, 10.081], [6.766, 9.087, 8.867], [2.854, 0.858, 6.063], [1.548, 0.157, 5.391], [4.211, 0.313, 5.348], [1.28, 0.994, 9.905], [0.377, 6.94, 9.681], [3.794, 4.449, 13.686], [6.226, 5.672, 11.155], [8.717, 8.842, 11.378], [3.963, 5.048, 10.071], [4.683, 4.481, 6.9], [10.063, 7.981, 11.633], [6.045, 6.265, 12.644], [5.048, 5.29, 15.846], [9.676, 2.572, 9.828], [3.076, 2.492, 6.138], [7.256, 9.417, 15.061], [2.269, 5.699, 11.958], [6.43, 4.784, 8.783], [9.89, 6.483, 10.906], [9.149, 4.119, 7.796], [5.222, 4.357, 14.589], [2.651, 0.53, 7.674], [4.494, 6.8, 12.881], [9.586, 7.378, 6.782], [9.504, 0.503, 5.357], [8.792, 3.213, 5.357], [6.974, 1.133, 5.167], [3.588, 1.641, 11.368], [6.045, 9.573, 6.512], [10.735, 2.659, 15.299], [5.433, 1.809, 7.054], [8.686, 4.574, 6.302], [7.6, 9.995, 13.483], [7.365, 8.932, 12.263], [2.392, 5.013, 10.486], [1.196, 0.878, 8.307], [5.841, 8.682, 14.783], [10.424, 8.464, 5.885], [7.387, 5.621, 17.55], [4.553, 0.498, 15.081], [1.964, 2.52, 18.916], [8.764, 7.048, 16.854], [10.496, 1.252, 20.741], [5.383, 1.525, 16.64], [5.186, 7.932, 18.961], [8.949, 7.869, 18.735], [3.919, 9.138, 15.125], [8.786, 1.552, 17.182], [1.162, 5.718, 15.995], [6.826, 9.401, 18.492], [6.996, 5.032, 22.129], [5.272, 2.566, 18.723], [5.247, 8.984, 22.494], [8.393, 0.055, 18.481], [5.248, 7.616, 21.024], [2.314, 5.052, 17.387], [3.492, 3.781, 20.544], [6.996, 6.499, 20.735], [10.499, 3.781, 20.547], [10.496, 5.03, 22.132], [3.494, 1.252, 20.738], [10.694, 9.054, 18.449], [5.243, 3.734, 22.494], [1.749, 8.98, 22.495], [5.074, 5.091, 18.62], [10.495, 6.5, 20.739], [6.884, 8.048, 17.045], [1.748, 3.733, 22.506], [1.745, 0.923, 22.556], [8.746, 0.926, 22.555], [1.029, 3.984, 14.818], [8.742, 6.178, 22.553], [7.003, 3.779, 20.546], [5.247, 0.924, 22.548], [3.47, 2.341, 16.804], [5.246, 2.365, 21.023], [7.003, 9.028, 20.54], [1.72, 1.252, 17.362], [1.745, 7.615, 21.021], [1.745, 6.177, 22.553], [8.747, 7.617, 21.021], [3.451, 3.77, 18.406], [10.641, 2.612, 16.955], [3.928, 7.8, 16.734], [9.264, 2.099, 14.942], [1.794, 7.84, 18.876], [10.496, 10.277, 22.127], [3.38, 9.02, 18.367], [5.13, 10.388, 17.934], [7.049, 2.677, 16.825], [3.498, 6.501, 20.739], [6.998, 10.28, 22.125], [10.498, 9.029, 20.54], [10.43, 0.051, 17.013], [6.923, 3.88, 18.474], [8.607, 8.523, 15.329], [1.745, 2.368, 21.03], [8.748, 2.369, 21.028], [3.495, 10.276, 22.125], [8.751, 3.735, 22.505], [9.734, 5.486, 16.169], [2.602, 9.912, 16.523], [3.495, 5.029, 22.13], [7.0, 1.251, 20.736], [8.573, 2.71, 18.832], [5.248, 6.177, 22.556], [8.749, 8.983, 22.497], [5.459, 6.567, 17.359], [3.495, 9.028, 20.538], [2.34, 6.617, 14.494], [3.097, 9.46, 11.169], [1.808, 10.373, 18.823], [0.314, 7.784, 16.681], [1.316, 1.403, 15.078], [7.12, 7.427, 12.818], [6.374, 5.006, 13.613], [3.184, 1.902, 13.794], [0.461, 9.473, 14.893], [8.174, 2.155, 12.512]]}, "run_times": ["melt and quench of 2 cells with the learned potential PET-MAD, 64 runs (153 atoms): 1,863 to 4,908 s each on 4 vCPUs (AMD EPYC, Intel Xeon).", "r²SCAN relaxation, 128 runs (153 atoms): 119 to 816 s each on 16 vCPUs (AMD EPYC, Intel Xeon).", "HSE06 single point, 4 runs (153 atoms): 329 to 444 s each on 16 vCPUs (AMD EPYC)."]}